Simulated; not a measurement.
{"series": "Binding of L, with a charge of −2, to give Fe(III) with 2 × L, at a net charge of −1", "what_changes": "the ligand L", "about": "These values are gathered from the members' own records, and the series may have further members that aren't given here. A pair of members is compared in the methods that have both. The methods disagree on it if two put it in opposite orders, each by more than any stated margin, and it's otherwise too close to tell if one is within that margin. Signs are counted likewise. A percentage is null where the mean size is within the margin. Agreement between methods doesn't show that they're right.", "quantities": [{"quantity": "log₁₀ K of binding, with 12 outer waters", "methods_and_checks": ["Single points in def2-TZVPD and SMD water, with any CCSD(T) in a local approximation (DLPNO) and near its basis limit, on B3LYP-D4's structures and vibrations of the lowest forms that a learned potential proposed, at 25 °C. Any CCSD(T) has ωB97M-V's outer waters. All methods share their arrangements, which scatter by about 6 kJ/mol a solute, so small differences between members may be chance. Against 553 binding constants that were measured, or follow from measured constants, ωB97M-V's values with 12 outer waters were 2.5 powers of ten off on average (50% of their mean size), with a mean error of +1.8. The other methods' average misses were: PBE0-D3(BJ) 3.3, r²SCAN-D4 2.9, CCSD(T) 2.5 (on 131). Between like-charged cases that differ only in the ion or the ligand, the 2741 changes were off by 67% of their measured mean size, and 92% of the 1754 of a power of ten or more had the right sign. Within one oxidation state, the 2708 changes were off by 67% of their measured mean size, and 92% of the 1736 of a power of ten or more had the right sign. The check of ωB97M-V, whose marks were 2 powers of ten, 50% and 85%, was missed."], "members": [{"member": "catecholate, as C₆H₄O₂²⁻", "note": "[Fe(C₆H₄O₂)(H₂O)₄]⁺ + C₆H₄O₂²⁻ ⇌ [Fe(C₆H₄O₂)₂(H₂O)₂]⁻ + 2 H₂O. For a cluster of [Fe(C₆H₄O₂)(H₂O)₄]⁺: Its C₆H₄O₂ has a spin population of 0.8 in ωB97M-V, and so is largely a radical. The centre's oxidation state is only formal. Its record lists a doubt.", "ωB97M-V": 20.3, "PBE0-D3(BJ)": 18.0, "r²SCAN-D4": 17.2}, {"member": "malonate, as C₃H₂O₄²⁻", "note": "[Fe(C₃H₂O₄)(H₂O)₄]⁺ + C₃H₂O₄²⁻ ⇌ [Fe(C₃H₂O₄)₂(H₂O)₂]⁻ + 2 H₂O.", "ωB97M-V": 7.5, "PBE0-D3(BJ)": 8.2, "r²SCAN-D4": 7.3}, {"member": "oxalate, as C₂O₄²⁻", "note": "[Fe(C₂O₄)(H₂O)₄]⁺ + C₂O₄²⁻ ⇌ [Fe(C₂O₄)₂(H₂O)₂]⁻ + 2 H₂O.", "ωB97M-V": 9.1, "PBE0-D3(BJ)": 9.7, "r²SCAN-D4": 8.7}], "agreement": {"margin": 0.5, "all methods": {"on_each_member's_sign": {"agree": 3, "disagree": 0}, "on_each_pair's_order": {"agree": 3, "disagree": 0}}, "PBE0-D3(BJ) against ωB97M-V": {"on_each_member's_sign": {"agree": 3, "disagree": 0}, "on_each_pair's_order": {"agree": 3, "disagree": 0}, "mean_difference": -0.333, "mean_absolute_difference_as_percent_of_the_mean_size": 9.8, "mean_absolute_difference_in_changes_between_members_as_percent_of_their_mean_size": 23.4}, "r²SCAN-D4 against ωB97M-V": {"on_each_member's_sign": {"agree": 3, "disagree": 0}, "on_each_pair's_order": {"agree": 3, "disagree": 0}, "mean_difference": -1.23, "mean_absolute_difference_as_percent_of_the_mean_size": 10.0, "mean_absolute_difference_in_changes_between_members_as_percent_of_their_mean_size": 22.7}}}, {"quantity": "log₁₀ K of binding, with no outer waters", "methods_and_checks": ["Single points in def2-TZVPD and SMD water, with any CCSD(T) in a local approximation (DLPNO) and near its basis limit, on B3LYP-D4's structures and vibrations of the lowest forms that a learned potential proposed, at 25 °C. Each species' form was chosen by ωB97M-V, allowing for outer waters, and so needn't be its lowest without them, or in another method. Against 553 binding constants that were measured, or follow from measured constants, ωB97M-V's values with no outer waters were 9.3 powers of ten off on average (185% of their mean size), with a mean error of +9.3. The other methods' average misses were: PBE0-D3(BJ) 10.0, r²SCAN-D4 10.1, LC-ωPBE-D3(BJ) 10.4, CCSD(T) 9.1 (on 188). Between like-charged cases that differ only in the ion or the ligand, the 2741 changes were off by 121% of their measured mean size, and 93% of the 1754 of a power of ten or more had the right sign. Within one oxidation state, the 2708 changes were off by 120% of their measured mean size, and 93% of the 1736 of a power of ten or more had the right sign. The check of ωB97M-V, whose marks were 2 powers of ten, 50% and 85%, was missed."], "members": [{"member": "catecholate, as C₆H₄O₂²⁻", "note": "[Fe(C₆H₄O₂)(H₂O)₄]⁺ + C₆H₄O₂²⁻ ⇌ [Fe(C₆H₄O₂)₂(H₂O)₂]⁻ + 2 H₂O. For [Fe(C₆H₄O₂)(H₂O)₄]⁺: Its C₆H₄O₂ has a spin population of 1.0 in ωB97M-V, and so is largely a radical. The centre's oxidation state is only formal. Its record lists a doubt.", "ωB97M-V": 27.6, "PBE0-D3(BJ)": 28.8, "r²SCAN-D4": 31.6, "LC-ωPBE-D3(BJ)": 26.8}, {"member": "malonate, as C₃H₂O₄²⁻", "note": "[Fe(C₃H₂O₄)(H₂O)₄]⁺ + C₃H₂O₄²⁻ ⇌ [Fe(C₃H₂O₄)₂(H₂O)₂]⁻ + 2 H₂O.", "ωB97M-V": 19.3, "PBE0-D3(BJ)": 19.6, "r²SCAN-D4": 19.9, "LC-ωPBE-D3(BJ)": 19.7}, {"member": "oxalate, as C₂O₄²⁻", "note": "[Fe(C₂O₄)(H₂O)₄]⁺ + C₂O₄²⁻ ⇌ [Fe(C₂O₄)₂(H₂O)₂]⁻ + 2 H₂O.", "ωB97M-V": 20.5, "PBE0-D3(BJ)": 20.4, "r²SCAN-D4": 21.0, "LC-ωPBE-D3(BJ)": 20.8}], "agreement": {"margin": 0.5, "all methods": {"on_each_member's_sign": {"agree": 3, "disagree": 0}, "on_each_pair's_order": {"agree": 3, "disagree": 0}}, "PBE0-D3(BJ) against ωB97M-V": {"on_each_member's_sign": {"agree": 3, "disagree": 0}, "on_each_pair's_order": {"agree": 3, "disagree": 0}, "mean_difference": 0.467, "mean_absolute_difference_as_percent_of_the_mean_size": 2.4, "mean_absolute_difference_in_changes_between_members_as_percent_of_their_mean_size": 15.7}, "r²SCAN-D4 against ωB97M-V": {"on_each_member's_sign": {"agree": 3, "disagree": 0}, "on_each_pair's_order": {"agree": 3, "disagree": 0}, "mean_difference": 1.7, "mean_absolute_difference_as_percent_of_the_mean_size": 7.6, "mean_absolute_difference_in_changes_between_members_as_percent_of_their_mean_size": 42.2}, "LC-ωPBE-D3(BJ) against ωB97M-V": {"on_each_member's_sign": {"agree": 3, "disagree": 0}, "on_each_pair's_order": {"agree": 3, "disagree": 0}, "mean_difference": -0.0333, "mean_absolute_difference_as_percent_of_the_mean_size": 2.2, "mean_absolute_difference_in_changes_between_members_as_percent_of_their_mean_size": 14.5}}}, {"quantity": "the product's shortest bond from the centre to that ligand, in Å", "methods_and_checks": ["B3LYP-D4 in C-PCM water, with no outer waters. Each species' form was chosen by ωB97M-V, allowing for outer waters, and so needn't be its lowest without them, or in another method."], "members": [{"member": "catecholate, as C₆H₄O₂²⁻", "note": "In [Fe(C₆H₄O₂)₂(H₂O)₂]⁻.", "B3LYP-D4": 1.986}, {"member": "malonate, as C₃H₂O₄²⁻", "note": "In [Fe(C₃H₂O₄)₂(H₂O)₂]⁻.", "B3LYP-D4": 1.971}, {"member": "oxalate, as C₂O₄²⁻", "note": "In [Fe(C₂O₄)₂(H₂O)₂]⁻.", "B3LYP-D4": 1.991}]}]}